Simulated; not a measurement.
{"step": "CH2CHCHCH2* → CH2CHCCH2* + H*", "face": "Rh(111)", "about": "Part of a network of reactions for the thermal atomic layer deposition of Rh on itself. The slab was cut from the crystal at rev-vdW-DF2's lattice (a = 3.811 Å), and is 6.6 Å thick, with its lowest 50% of atoms held. In rev-vdW-DF2's tests of this slab with Cl, CO and an adatom, a finer k-mesh than the energies' moved an energy of adsorption by up to 0.01 eV (0.6%), a wider cell (where the site was the same) by 0.04 eV (2.1%), and more held layers by 0.06 eV (3.0%), where the percentages are of those energies' mean size. The clean slab has no moment in rev-vdW-DF2, but r²SCAN+rVV10 has a magnetic state that is 3 meV an atom lower, which isn't used.", "method": "Plane-wave PAW DFT in our DFT code. rev-vdW-DF2 made the structures and vibrations, from starts that learned potentials proposed, and r²SCAN+rVV10, optB88-vdW and RPBE are single points on those structures. optB88-vdW is close kin to rev-vdW-DF2, so their agreement shows little, and RPBE has no dispersion, so it binds large fragments too weakly. A star marks what is adsorbed. Each fragment is alone in its cell on a clean face, where a film that grows is crowded and rough. Energies are electronic, with no zero-point energy unless they say so. The slab is Rh64, with its lowest 32 atoms held, in a cell of 1.01 nm² by 22.5 Å, with a dipole correction. Its k-mesh is 2×2 shifted for structures and 3×3 shifted for energies, which are extrapolated from a Gaussian smearing of 0.2 eV. Each energy had a search for lower electronic states. rev-vdW-DF2's also tested for a magnet, and the other methods have spin only where it found one. Wavenumbers are with the slab held still, so by the reduced mass the stretch of a bond to one of its atoms is too low, by up to about half where that atom is much the lighter. Reactants and products are each at their lowest found, and apart, from runs that aren't among those timed here. Free molecules and solids were relaxed in rev-vdW-DF2 too, in cells and meshes of their own, and each method has one cutoff for them and the slab. Atoms count as bonded within 1.22 times the sum of their covalent radii plus 0.1 Å, and hollows of different stacking aren't told apart.", "search": "The learned potential PET-MAD began 18 scans and 40 guesses with the bonds half made, and refined the lowest, which it also tried at 24 other places. Another learned potential climbed from 32 copies of the lowest tops. DFT tried 2 of the lowest paths, and a lower one may exist. Moves between sites and conformers are taken to be faster than the step. One calculator jumped between all these structures, which is the likely cause of any warning on its trajectory's energy.", "known_errors": ["Against 15 barriers of small molecules on Ru, Rh, Ir and NiAl, derived from measurements (three are those of functionals that match molecular beams, one of them RPBE), the mean absolute error was 0.41 eV (46% of the mean size) in rev-vdW-DF2, 0.50 (55%) in r²SCAN+rVV10, 0.35 (39%) in optB88-vdW and 0.16 (18%) in RPBE. On average rev-vdW-DF2 put the 7 from the gas 0.56 eV (77%) too low, the 5 splittings on the surface 0.29 eV (31%) too low and the 3 recombinations 0.28 eV (22%) too high. In rev-vdW-DF2, 29 differences between them of over 0.2 eV (0.87 on average) were 58% off, and 86% had the right sign. So rev-vdW-DF2 missed our pass mark (0.2 eV and 25%, with differences under 50% off and 85% right in sign). RPBE met it. Trends between faces are barely tested. No measured case had a halogen, a precursor or a large ligand, or was on Mo or a silicide.", "A random 162 steps were searched again on PET-MAD alone, about three times as hard and from another seed. In rev-vdW-DF2 its top was over 0.1 eV lower (about 14% of a typical barrier) in 24, and that much higher in 11. Only 10 of the lower ones were converged saddles that lead to the products, and those were at most 0.5 eV lower.", "As a test of the program alone, VASP made r²SCAN+rVV10 single points on the same structures for 1099 steps of smaller fragments without spin. Its barriers differed from our DFT code's by a mean 0.004 eV (0.6% of their mean size), and by at most 0.03."], "outcome": "The top is a saddle that was converged on DFT's forces, with a negative curvature along its mode. DFT relaxations from its two sides gave the structures before and after it. Those could stop at 0.05 eV/Å, so either may be a shelf and no true minimum.", "top_above_the_reactants_eV": {"rev-vdW-DF2": 0.43, "r²SCAN+rVV10": 0.43, "optB88-vdW": 0.53, "RPBE": 0.58, "range": "0.15 eV, 30% of their mean size (0.10 eV without RPBE)"}, "top_above_the_free_molecule_eV": {"rev-vdW-DF2": -1.89, "r²SCAN+rVV10": -2.29, "optB88-vdW": -1.7, "RPBE": -0.41, "range": "1.88 eV, 120% of their mean size (0.59 eV without RPBE)", "signs": "agree"}, "reaction_energy_eV": {"rev-vdW-DF2": -0.04, "r²SCAN+rVV10": -0.06, "optB88-vdW": 0.06, "RPBE": 0.1, "range": "0.16 eV, of values near zero (0.12 eV without RPBE)", "signs": "differ"}, "rates": {"about": "By transition-state theory, at kT/h over the highest in free energy of the top and the two sides, with no tunnelling, diffusion or count of equivalent paths. Where two fragments meet, a constant is per site, and is to be multiplied by both coverages. The adsorbate's atoms vibrate harmonically on a rigid slab, with imaginary modes and those under 50 cm⁻¹ raised to that, which understates the entropy of what is loosely bound.", "°C": [200, 300, 400], "forward": {"rev-vdW-DF2_zero_point_change_to_the_top_eV": -0.18, "rev-vdW-DF2_prefactor_over_the_top_at_300_°C_per_s": "3.4e+12", "log10_rate_constant_per_s": {"rev-vdW-DF2": [9.8, 10.3, 10.7], "r²SCAN+rVV10": [9.8, 10.3, 10.7], "optB88-vdW": [8.7, 9.5, 10.0], "RPBE": [8.2, 9.0, 9.6], "range": [1.6, 1.3, 1.1], "range_without_RPBE": [1.1, 0.8, 0.7]}}, "backward": {"rev-vdW-DF2_zero_point_change_to_the_top_eV": 0.0, "rev-vdW-DF2_prefactor_over_the_top_at_300_°C_per_s": "9.2e+12", "log10_rate_constant_per_s": {"rev-vdW-DF2": [7.9, 8.9, 9.5], "r²SCAN+rVV10": [7.6, 8.6, 9.3], "optB88-vdW": [7.9, 8.8, 9.5], "RPBE": [7.8, 8.7, 9.4], "range": [0.3, 0.3, 0.2], "range_without_RPBE": [0.3, 0.3, 0.2]}}, "from_the_gas": {"about": "Of an ideal gas that is trapped at every collision, and then either leaves or takes this step, on 15 sites a nm².", "collisions_per_site_and_s_at_10_Pa": [11000.0, 10000.0, 9200.0], "log10_chance_per_collision": {"rev-vdW-DF2": [0.0, 0.0, 0.0], "r²SCAN+rVV10": [0.0, 0.0, 0.0], "optB88-vdW": [0.0, 0.0, 0.0], "RPBE": [-0.2, -0.8, -1.3], "range": [0.2, 0.8, 1.3], "range_without_RPBE": [0.0, 0.0, 0.0]}}}, "in_rev-vdW-DF2": {"apart": {"CH2CHCHCH2*": "C to 1 Rh (×4)", "CH2CHCCH2*": "C to 1 Rh (×3); C to 3 Rh", "H*": "H to 3 Rh"}, "along_the_path": {"before": {"eV_against_the_top_on_the_structures_mesh": -0.39, "parting_C4–H5_Å": 1.12, "bonded": "C to 1 Rh (×4)"}, "top": {"eV_against_the_top_on_the_structures_mesh": 0.0, "parting_C4–H5_Å": 1.61, "bonded": "C to 1 Rh (×3); C to 3 Rh; H to 1 Rh"}, "after": {"eV_against_the_top_on_the_structures_mesh": -0.47, "parting_C4–H5_Å": 2.91, "bonded": "C to 1 Rh (×3); C to 3 Rh; H to 3 Rh"}}, "at_the_top": {"bonds_to_the_slab_Å": {"C1–Rh(s)": [2.11], "C4–Rh(s)": [2.05, 2.31, 2.51], "H5–Rh(s)": [1.62], "C6–Rh(s)": [2.18], "C8–Rh(s)": [2.11]}, "own_bonds_Å": {"C1–C4": 1.45, "C4–C6": 1.44, "C6–C8": 1.47}, "bader_charge_e": -0.23, "bader_charges_e": {"C1": -0.09, "C4": -0.18, "C6": -0.07, "C8": -0.1}, "work_function_eV": {"clean": 5.43, "with_it": 4.73}, "d_band_centre_of_the_bonded_atoms_when_clean_eV": -1.77, "largest_move_of_a_slab_atom_Å": 0.16, "wavenumbers_cm-1": "767i 110 144 194 320 380 429 456 495 536 549 631 656 797 889 917 967 1005 1080 1118 1201 1360 1391 1397 1866 2936 2966 2979 3024 3045", "structure_Å": "C1 0.00 0.00 2.12; H2 0.10 1.03 2.47; H3 -0.71 -0.60 2.71; C4 1.22 -0.67 1.73; H5 2.45 0.37 1.75; C6 1.63 -1.98 2.13; H7 0.95 -2.56 2.77; C8 3.06 -2.35 2.12; H9 3.26 -3.33 2.56; H10 3.74 -1.58 2.51; Rh(s) -0.50 0.10 0.08; Rh(s) 2.26 0.13 0.16; Rh(s) 0.91 -2.27 0.09; Rh(s) 3.62 -2.29 0.09"}}, "notes": ["No barrier was sought between the gas and its adsorbed state."], "run_times": ["a search for a fragment's poses with the learned potential PET-MAD (74 atoms): 779 s on 16 vCPUs (Intel Xeon).", "a search for a step's saddles with the learned potential PET-MAD (74 atoms): 762 s on 16 vCPUs (AMD EPYC).", "rev-vdW-DF2 search for a saddle and its ends in our DFT code, with the learned potential PET-MAD choosing the steps (74 atoms): 566 s on 16 vCPUs (AMD EPYC).", "rev-vdW-DF2 relaxation of a slab in our DFT code (64 atoms): 27 s on 16 vCPUs (AMD EPYC).", "rev-vdW-DF2 single point on a slab in our DFT code, with a search for lower electronic states, 3 runs (64 to 74 atoms): 21 to 288 s each on 16 vCPUs (AMD EPYC).", "r²SCAN+rVV10 single point on a slab in our DFT code, with a search for lower electronic states, 2 runs (64 to 74 atoms): 103 to 315 s each on 16 vCPUs (AMD EPYC, Intel Xeon).", "optB88-vdW single point on a slab in our DFT code, with a search for lower electronic states, 2 runs (64 to 74 atoms): 43 to 66 s each on 16 vCPUs (AMD EPYC).", "RPBE single point on a slab in our DFT code, with a search for lower electronic states, 2 runs (64 to 74 atoms): 26 to 87 s each on 16 vCPUs (AMD EPYC, Intel Xeon).", "searches for saddles and their ends with a learned potential, and not DFT (74 atoms): 13 s on one shared H100.", "rev-vdW-DF2 force constants of an adsorbate by finite differences in our DFT code, 2 runs (74 atoms): 734 to 1,213 s each on 16 vCPUs (AMD EPYC, Intel Xeon)."]}